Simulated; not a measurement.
{"formula": "Cs2ReCl5F", "space_group": "I4mm", "property": "altermagnetism and spin splitting", "method": {"name": "r²SCAN+rVV10", "program": "dft", "known_error": "Its classing of a given order agreed with a second analysis for all 137 antiferromagnets in our tests, so it is as sure as the calculated order and structure."}, "notes": ["The values leave out spin–orbit coupling.", "The remaining notes are on the crystal's structure and ground state.", "Without a U, the gap in r²SCAN+rVV10 of a compound with moments on an open d shell can be several times too narrow.", "With spin–orbit coupling a gap in r²SCAN+rVV10 is usually too narrow, so it needn't be nearer the real one than the gap without.", "The magnetic orders were compared without spin–orbit coupling, which is strong on Re, and can change which is lowest.", "r²SCAN+rVV10 can choose the wrong magnetic order, or give one to a crystal that really has none."], "structure": {"cell": {"a": 7.069, "c": 10.222}, "sites": [["Cs", "4b", 0, 0.5, 0], ["Re", "2a", 0, 0, 0.2479], ["Cl", "2a", 0, 0, 0.0164], ["Cl", "8c", 0.2367, 0.2367, 0.2514], ["F", "2a", 0, 0, 0.4389]], "relaxed_in": "r²SCAN+rVV10", "starting_structure": "a calculated one from the Alexandria database"}, "values": {"is_altermagnet": false, "largest_spin_moment_within_a_sphere_μB": 1.34}, "ground_state": {"method": "r²SCAN+rVV10", "program": "dft", "energy_above_hull_meV_per_atom": 19, "magnetic_order": "antiferromagnetic"}, "notes_on_the_results": {"notes": ["In the calculated order, spins are opposed in all of the Re–Re pairs at 7.07 Å and in half at 7.15 Å. The real crystal's pattern can be another.", "It isn't an altermagnet, since a translation takes one spin's atoms to the other's, which makes the two spins' bands the same at every k-point. None of the orders that were searched is one."]}}